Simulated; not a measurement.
{"material": "NiSi on InAlP₂(001)", "family": "semiconductors under one contact", "design": {"semiconductor": "InAlP2", "face": "(001)", "contact": "NiSi"}, "name": "NiSi on InAlP₂(001)", "semiconductor": "InAlP2", "semiconductor_face": "(001)", "contact": "NiSi", "contact_structure": "MnP type", "contact_space_group": "Pnma", "spin": "none, so any magnetic order is left out", "terminating_element": null, "segregated_element": null, "method": "Periodic cells of alternating semiconductor and contact, each with two interfaces and its own orientation of the contact, which takes the strain. The learned potential PET-MAD chose each cell's endings and arrangement. Our DFT code then relaxed all but the semiconductor's middle in r²SCAN (PAW, 480 eV). A barrier joins r²SCAN's Fermi level to the bulk's HSE06 band edges through the electrostatic potential in that middle, with spin–orbit coupling in the valence edge. It and the interface energy are means of the cell's two interfaces. The interface energy is against the bulk semiconductor and the strained contact, whose strain energy is the learned potential's, at the chemical potentials given, which are in the middle of any range that is left free, and against the pure element for any added atoms. That with no reservoir has each cell at the potentials that favour it least, of those that the two crystals allow with the difference between the two mixed elements held as given. A relaxation has settled once its forces are under 0.12 eV/Å and the next step promises under 0.03 eV, or once they are under 0.35 eV/Å and two steps have gained under 0.03 eV.", "check_against_measurements": {"summary": "The calculated electron barriers were compared with 84 published values, for cleanly laid metals and a few silicides on 16 semiconductors, and their difference between two semiconductors under one contact was 0.42 eV off (root mean square), or 0.38 eV without two partly finished cases. Diamond, SiC, GaN and ZnO were then set aside, as their barriers had been 0.6 to 1.2 eV off in separate checks of changing the contact, and on the other eleven it was 0.30 eV off, against 0.58 eV for predicting none, with barriers that were 0.16 eV too low on average, and nearly 0.4 eV on ZnS, ZnTe and CdTe. The difference between two contacts on one III–V crystal was worse than predicting none, and so was that between two nitrides or other such compounds on Si or Ge. On Ge, counting a later comparison, six of the seven contacts that were calculated under 0.35 eV measure 0.49 to 0.60. The ordered alloys, InAs, GaSb, AlSb, AlP, BP, BAs, BeTe, CdSe, the polar faces of CdS, compound contacts on any of these but Si and Ge, hole barriers, interface energies and the effect of changing the face are unchecked.", "properties": {"electron barrier": {"bar": "missed, with an error in a change of 0.42 eV, against a bar of 0.40 and 1.50 for predicting no change, once two partly finished cases are counted", "least_change_taken_as_resolved": "0.45 eV"}}, "failed": {"a barrier's change between two contacts on one III–V crystal": "an error in a change of 0.22 eV, against a bar of 0.40 and 0.17 for predicting no change", "a barrier's change between two nitrides or other such compounds on Si or Ge": "an error in a change of 0.36 eV, against a bar of 0.40 and 0.26 for predicting no change"}}, "notes": ["every interface is clean and at 0 K; the search lets the outer 3 to 4 Å of each crystal mix, which for a reactive metal can take up most or all of the contact, as that may be only 11 Å thick", "the search is short and can miss the lowest arrangement, and the barriers have no image lowering or band bending", "the k-mesh is shifted to leave out the zone's centre, so states at a band's very edge aren't sampled; a negative barrier means that the Fermi level lies in the band, and its size is rough", "VASP supplied the band edges' small steps from the k-mesh to the true extrema, and the spin–orbit shift", "the two mixed elements' chemical potentials differ as the energies of formation of InP and AlP do, or as nearly as the contact allows", "InAlP₂ is an ordered crystal, which stands for the alloy with equal parts"], "caution": "Some of these results are doubtful; see the notes after them.", "electron_barrier_eV": 1.02, "hole_barrier_eV": 1.21, "hse06_band_gap_eV": 2.23, "interface_energy_J_per_m2": 1.11, "interface_energy_with_no_reservoir_J_per_m2": 1.76, "values_are": "means over the cells", "cells_without_a_result": 0, "barrier_standard_error_eV": 0.07, "barrier_standard_error_is": "from the 0.14 eV by which such a contact's cells usually scatter", "chemical_potentials_against_the_elements_eV": {"In": -0.36, "Al": -1.1, "P": -0.36, "Ni": -0.48, "Si": -0.48}, "cells": [{"contact_face": "(100)", "contact_strains_percent": [5.3, -1.6], "area_angstrom2": 96.6, "formula": "Al24In24Ni61P54Si50", "electron_barrier_eV": 0.97, "hole_barrier_eV": 1.26, "interface_energy_J_per_m2": 1.09, "rough_electron_barriers_at_the_semiconductors_upper_and_lower_faces_from_the_field_in_its_middle_eV": [1.07, 0.87], "k_mesh": [4, 4, 1], "largest_force_eV_per_angstrom": 0.068, "relaxation_settled": true, "thickest_mixed_layer_angstrom": 0.0, "contact_atoms": 111, "contact_atoms_over_3.6_angstrom_from_the_semiconductors": 70, "structure_from_the_learned_potential": {"lattice_angstrom": [[4.012, 8.024, 0.0], [-8.024, 8.024, 0.0], [-1.3, -1.282, 37.891]], "species": ["Ni", "Ni", "Ni", "Ni", "Ni", "Ni", "Ni", "Ni", "Ni", "Ni", "Si", "Si", "Si", "Si", "Si", "Si", "Si", "Si", "Si", "Si", "Ni", "Ni", "Ni", "Ni", "Ni", "Ni", "Ni", "Ni", "Ni", "Ni", "Ni", "P", "P", "P", "P", "P", "P", "In", "In", "In", "In", "In", "In", "P", "P", "P", "P", "P", "P", "Al", "Al", "Al", "Al", "Al", "Al", "P", "P", "P", "P", "P", "P", "In", "In", "In", "In", "In", "In", "P", "P", "P", "P", "P", "P", "Al", "Al", "Al", "Al", "Al", "Al", "P", "P", "P", "P", "P", "P", "In", "In", "In", "In", "In", "In", "P", "P", "P", "P", "P", "P", "Al", "Al", "Al", "Al", "Al", "Al", "P", "P", "P", "P", "P", "P", "In", "In", "In", "In", "In", "In", "P", "P", "P", "P", "P", "P", "Al", "Al", "Al", "Al", "Al", "Al", "P", "P", "P", "P", "P", "P", "Ni", "Ni", "Ni", "Ni", "Ni", "Ni", "Ni", "Ni", "Ni", "Ni", "Si", "Si", "Si", "Si", "Si", "Si", "Si", "Si", "Si", "Si", "Ni", "Ni", "Ni", "Ni", "Ni", "Ni", "Ni", "Ni", "Ni", "Ni", "Si", "Si", "Si", "Si", "Si", "Si", "Si", "Si", "Si", "Si", "Ni", "Ni", "Ni", "Ni", "Ni", "Ni", "Ni", "Ni", "Ni", "Ni", "Si", "Si", "Si", "Si", "Si", "Si", "Si", "Si", "Si", "Si", "Ni", "Ni", "Ni", "Ni", "Ni", "Ni", "Ni", "Ni", "Ni", "Ni", "Si", "Si", "Si", "Si", "Si", "Si", "Si", "Si", "Si", "Si"], "cartesian_positions_angstrom": [[-0.508, 11.71, -15.236], [0.202, 8.446, -15.253], [-6.212, 10.168, -15.214], [-5.379, 6.909, -15.19], [-3.905, 15.888, -15.165], [-2.354, 9.467, -15.155], [1.034, 5.234, -15.131], [-3.123, 12.649, -15.127], [-0.764, 2.915, -15.107], [-1.556, 6.264, -15.103], [2.056, 7.199, -14.415], [-4.501, 8.911, -14.319], [-3.733, 5.648, -14.206], [1.066, 10.308, -14.181], [-5.313, 12.043, -14.119], [-1.94, 11.309, -13.6], [0.336, 1.62, -13.532], [-2.881, 14.412, -13.536], [-1.399, 8.156, -13.442], [-0.189, 5.94, -13.242], [0.788, 8.21, -12.893], [-3.769, 3.874, -12.726], [0.448, 3.787, -12.731], [-3.034, 9.562, -12.708], [-4.725, 7.286, -12.684], [3.542, 7.771, -12.678], [-5.597, 10.103, -12.676], [-3.705, 12.378, -12.614], [-2.328, 6.172, -12.564], [1.933, 5.848, -12.521], [-1.607, 2.11, -12.39], [-1.656, 4.178, -11.791], [-6.499, 8.102, -11.625], [-5.638, 11.993, -11.467], [-1.676, 12.035, -11.422], [-3.009, 7.864, -11.354], [2.014, 8.119, -11.172], [-5.968, 6.134, -9.971], [-2.094, 9.992, -9.964], [-6.046, 9.99, -9.836], [-1.998, 5.897, -9.825], [-2.018, 2.287, -9.767], [2.06, 5.976, -9.747], [-0.078, 10.029, -8.34], [-4.027, 5.995, -8.297], [-4.015, 10.016, -8.296], [0.003, 6.029, -8.281], [-3.918, 14.038, -8.288], [0.001, 2.064, -8.25], [-0.057, 12.021, -7.002], [-3.984, 8.011, -7.001], [0.023, 8.05, -7.005], [-4.005, 12.032, -7.0], [0.021, 0.009, -7.0], [-0.004, 4.04, -6.948], [-2.026, 12.028, -5.684], [-5.995, 8.024, -5.707], [2.016, 4.022, -5.695], [2.025, 8.024, -5.71], [-2.042, 4.008, -5.71], [-1.98, 8.024, -5.706], [-2.006, 10.03, -4.14], [-6.018, 6.018, -4.14], [-6.018, 10.03, -4.14], [2.006, 6.018, -4.14], [2.006, 10.03, -4.14], [-2.006, 6.018, -4.14], [0.0, 10.03, -2.588], [-4.012, 6.018, -2.588], [-4.012, 10.03, -2.588], [-4.012, 14.041, -2.588], [0.0, 2.006, -2.588], [0.0, 6.018, -2.588], [0.0, 12.035, -1.294], [-4.012, 8.024, -1.294], [-4.012, 12.035, -1.294], [0.0, 0.0, -1.294], [0.0, 4.012, -1.294], [0.0, 8.024, -1.294], [-2.006, 12.035, 0.0], [-6.018, 8.024, 0.0], [2.006, 4.012, 0.0], [2.006, 8.024, 0.0], [-2.006, 4.012, 0.0], [-2.006, 8.024, 0.0], [-2.006, 10.03, 1.552], [-6.018, 6.018, 1.552], [-6.018, 10.03, 1.552], [2.006, 6.018, 1.552], [2.006, 10.03, 1.552], [-2.006, 6.018, 1.552], [0.0, 10.03, 3.104], [-4.012, 6.018, 3.104], [-4.012, 10.03, 3.104], [-4.012, 14.041, 3.104], [0.0, 2.006, 3.104], [0.0, 6.018, 3.104], [0.0, 12.035, 4.398], [-4.012, 8.024, 4.398], [-4.012, 12.035, 4.398], [0.0, 0.0, 4.398], [0.0, 4.012, 4.398], [0.0, 8.024, 4.398], [-2.005, 11.992, 5.709], [-6.02, 7.969, 5.678], [2.004, 4.06, 5.667], [2.006, 8.049, 5.707], [-1.999, 3.997, 5.703], [-2.009, 8.026, 5.706], [-6.038, 10.033, 7.115], [-1.986, 6.012, 7.242], [-2.016, 13.992, 7.258], [1.996, 6.049, 7.258], [1.996, 10.041, 7.302], [-1.996, 10.004, 7.311], [-4.124, 10.03, 8.738], [0.088, 2.019, 8.759], [-3.993, 5.958, 8.791], [-4.025, 14.034, 8.814], [0.001, 6.034, 8.832], [0.008, 9.973, 8.87], [-4.045, 8.004, 9.984], [-7.927, 8.057, 10.067], [-0.009, 4.012, 10.063], [-4.208, 12.004, 10.072], [-0.074, 12.009, 10.162], [0.102, 7.959, 10.267], [-2.09, 8.502, 11.16], [-2.031, 3.566, 11.298], [-2.197, 11.976, 11.354], [-5.888, 7.561, 11.405], [2.225, 8.079, 11.457], [1.876, 4.45, 11.601], [-7.515, 8.633, 12.571], [-0.232, 4.03, 12.588], [-1.88, 10.184, 12.587], [-2.569, 13.755, 12.606], [-4.366, 11.564, 12.599], [2.698, 6.296, 12.651], [-1.092, 7.367, 12.689], [-3.67, 8.063, 12.702], [2.099, 9.874, 12.725], [-2.82, 4.988, 12.778], [-6.559, 10.69, 13.352], [-0.935, 12.318, 13.453], [0.575, 6.01, 13.47], [-0.006, 9.213, 13.472], [-5.791, 7.562, 13.684], [-3.459, 9.956, 14.137], [2.972, 8.253, 14.164], [-2.588, 6.758, 14.241], [-4.108, 13.186, 14.233], [-1.755, 3.592, 14.258], [0.391, 4.131, 15.061], [-1.241, 10.567, 15.057], [-6.889, 9.007, 15.086], [-2.017, 13.717, 15.116], [-0.429, 7.403, 15.113], [-5.094, 11.229, 15.115], [2.143, 6.358, 15.173], [1.383, 9.632, 15.192], [-4.249, 8.047, 15.205], [-3.457, 4.826, 15.201], [-1.29, 5.428, 16.069], [-2.124, 8.651, 16.067], [-2.944, 11.796, 16.043], [-3.72, 15.044, 16.064], [-0.521, 2.225, 16.085], [0.265, 11.034, 16.718], [-4.528, 6.216, 16.757], [-5.358, 9.45, 16.723], [1.875, 4.593, 16.73], [1.096, 7.823, 16.732], [-0.253, 4.01, 17.63], [-1.044, 7.214, 17.63], [-1.858, 10.431, 17.624], [-2.646, 13.626, 17.626], [-7.477, 8.809, 17.618], [-2.838, 4.944, 17.701], [-3.662, 8.179, 17.696], [-4.452, 11.364, 17.695], [2.771, 6.542, 17.694], [1.957, 9.77, 17.695], [0.645, 5.939, 18.597], [-0.178, 9.155, 18.595], [-0.959, 12.363, 18.601], [-5.789, 7.557, 18.599], [-6.587, 10.765, 18.583], [-1.781, 3.54, 19.263], [-2.587, 6.747, 19.249], [-3.358, 9.964, 19.27], [-4.166, 13.166, 19.258], [3.03, 8.354, 19.253], [0.357, 4.126, 20.166], [-0.45, 7.331, 20.146], [-1.214, 10.579, 20.178], [-2.034, 13.78, 20.161], [-6.875, 8.993, 20.146], [-3.463, 4.802, 20.242], [-4.261, 8.029, 20.222], [-5.057, 11.221, 20.229], [2.167, 6.404, 20.222], [1.342, 9.63, 20.218], [-1.342, 5.368, 21.124], [-2.111, 8.625, 21.112], [-2.914, 11.846, 21.128], [-3.712, 15.068, 21.103], [-0.577, 2.212, 21.128], [0.328, 11.021, 21.864], [-4.534, 6.225, 21.806], [-5.355, 9.456, 21.777], [1.909, 4.578, 21.772], [1.058, 7.824, 21.773]]}, "structure_relaxed_in_r2scan": {"lattice_angstrom": [[4.012, 8.024, 0.0], [-8.024, 8.024, 0.0], [-1.32, -1.272, 37.902]], "species": ["Ni", "Ni", "Ni", "Ni", "Ni", "Ni", "Ni", "Ni", "Ni", "Ni", "Si", "Si", "Si", "Si", "Si", "Si", "Si", "Si", "Si", "Si", "Ni", "Ni", "Ni", "Ni", "Ni", "Ni", "Ni", "Ni", "Ni", "Ni", "Ni", "P", "P", "P", "P", "P", "P", "In", "In", "In", "In", "In", "In", "P", "P", "P", "P", "P", "P", "Al", "Al", "Al", "Al", "Al", "Al", "P", "P", "P", "P", "P", "P", "In", "In", "In", "In", "In", "In", "P", "P", "P", "P", "P", "P", "Al", "Al", "Al", "Al", "Al", "Al", "P", "P", "P", "P", "P", "P", "In", "In", "In", "In", "In", "In", "P", "P", "P", "P", "P", "P", "Al", "Al", "Al", "Al", "Al", "Al", "P", "P", "P", "P", "P", "P", "In", "In", "In", "In", "In", "In", "P", "P", "P", "P", "P", "P", "Al", "Al", "Al", "Al", "Al", "Al", "P", "P", "P", "P", "P", "P", "Ni", "Ni", "Ni", "Ni", "Ni", "Ni", "Ni", "Ni", "Ni", "Ni", "Si", "Si", "Si", "Si", "Si", "Si", "Si", "Si", "Si", "Si", "Ni", "Ni", "Ni", "Ni", "Ni", "Ni", "Ni", "Ni", "Ni", "Ni", "Si", "Si", "Si", "Si", "Si", "Si", "Si", "Si", "Si", "Si", "Ni", "Ni", "Ni", "Ni", "Ni", "Ni", "Ni", "Ni", "Ni", "Ni", "Si", "Si", "Si", "Si", "Si", "Si", "Si", "Si", "Si", "Si", "Ni", "Ni", "Ni", "Ni", "Ni", "Ni", "Ni", "Ni", "Ni", "Ni", "Si", "Si", "Si", "Si", "Si", "Si", "Si", "Si", "Si", "Si"], "cartesian_positions_angstrom": [[-0.496, 11.707, -15.227], [0.224, 8.439, -15.257], [-6.195, 10.187, -15.192], [-5.367, 6.909, -15.173], [-3.886, 15.905, -15.167], [-2.317, 9.453, -15.154], [1.061, 5.222, -15.138], [-3.097, 12.642, -15.127], [-0.745, 2.904, -15.137], [-1.532, 6.267, -15.103], [2.068, 7.188, -14.417], [-4.478, 8.921, -14.319], [-3.712, 5.646, -14.205], [1.091, 10.322, -14.193], [-5.296, 12.05, -14.093], [-1.929, 11.284, -13.587], [0.319, 1.638, -13.519], [-2.9, 14.429, -13.517], [-1.35, 8.132, -13.432], [-0.189, 5.885, -13.241], [0.818, 8.208, -12.908], [-3.791, 3.884, -12.738], [0.446, 3.762, -12.612], [-2.986, 9.505, -12.703], [-4.731, 7.324, -12.688], [3.507, 7.779, -12.672], [-5.612, 10.076, -12.65], [-3.66, 12.396, -12.617], [-2.323, 6.178, -12.554], [1.925, 5.808, -12.541], [-1.606, 2.128, -12.405], [-1.716, 4.163, -11.736], [-6.538, 8.058, -11.613], [-5.573, 11.988, -11.466], [-1.668, 12.084, -11.414], [-3.049, 7.839, -11.299], [1.964, 8.138, -11.149], [-5.963, 6.145, -9.933], [-2.116, 10.022, -9.993], [-6.047, 9.991, -9.852], [-2.004, 5.906, -9.811], [-2.023, 2.302, -9.768], [2.067, 5.979, -9.774], [-0.095, 10.026, -8.365], [-4.022, 5.992, -8.276], [-4.025, 10.009, -8.302], [0.012, 6.019, -8.293], [-3.93, 14.031, -8.287], [0.003, 2.06, -8.267], [-0.068, 12.007, -7.003], [-3.986, 8.012, -6.994], [0.019, 8.047, -7.02], [-4.02, 12.023, -7.0], [0.01, 0.004, -7.003], [-0.008, 4.035, -6.953], [-2.037, 12.027, -5.679], [-6.004, 8.026, -5.702], [2.005, 4.022, -5.687], [2.015, 8.028, -5.707], [-2.047, 4.005, -5.707], [-1.979, 8.026, -5.7], [-2.006, 10.03, -4.14], [-6.018, 6.018, -4.14], [-6.018, 10.03, -4.14], [2.006, 6.018, -4.14], [2.006, 10.03, -4.14], [-2.006, 6.018, -4.14], [0.0, 10.03, -2.588], [-4.012, 6.018, -2.588], [-4.012, 10.03, -2.588], [-4.012, 14.041, -2.588], [0.0, 2.006, -2.588], [0.0, 6.018, -2.588], [0.0, 12.035, -1.294], [-4.012, 8.024, -1.294], [-4.012, 12.035, -1.294], [0.0, 0.0, -1.294], [0.0, 4.012, -1.294], [0.0, 8.024, -1.294], [-2.006, 12.035, 0.0], [-6.018, 8.024, 0.0], [2.006, 4.012, 0.0], [2.006, 8.024, 0.0], [-2.006, 4.012, 0.0], [-2.006, 8.024, 0.0], [-2.006, 10.03, 1.552], [-6.018, 6.018, 1.552], [-6.018, 10.03, 1.552], [2.006, 6.018, 1.552], [2.006, 10.03, 1.552], [-2.006, 6.018, 1.552], [0.0, 10.03, 3.104], [-4.012, 6.018, 3.104], [-4.012, 10.03, 3.104], [-4.012, 14.041, 3.104], [0.0, 2.006, 3.104], [0.0, 6.018, 3.104], [0.0, 12.035, 4.398], [-4.012, 8.024, 4.398], [-4.012, 12.035, 4.398], [0.0, 0.0, 4.398], [0.0, 4.012, 4.398], [0.0, 8.024, 4.398], [-2.002, 12.001, 5.705], [-6.022, 7.974, 5.678], [2.004, 4.059, 5.67], [2.003, 8.045, 5.706], [-2.003, 3.996, 5.704], [-2.009, 8.023, 5.703], [-6.05, 10.033, 7.124], [-1.993, 6.009, 7.247], [-2.006, 13.998, 7.263], [1.998, 6.046, 7.265], [1.989, 10.035, 7.302], [-2.0, 10.006, 7.299], [-4.118, 10.033, 8.726], [0.066, 2.016, 8.77], [-3.994, 5.962, 8.81], [-4.017, 14.04, 8.816], [-0.006, 6.02, 8.834], [-0.004, 9.975, 8.88], [-4.02, 8.024, 9.978], [-7.901, 8.055, 10.074], [-0.048, 4.001, 10.073], [-4.242, 11.999, 10.053], [-0.101, 12.002, 10.168], [0.115, 7.957, 10.246], [-2.073, 8.515, 11.193], [-2.071, 3.572, 11.357], [-2.238, 11.991, 11.349], [-5.85, 7.609, 11.432], [2.236, 8.041, 11.451], [1.883, 4.422, 11.574], [-7.512, 8.658, 12.562], [-0.219, 4.054, 12.569], [-1.85, 10.222, 12.586], [-2.523, 13.767, 12.624], [-4.354, 11.588, 12.602], [2.687, 6.28, 12.672], [-1.085, 7.322, 12.682], [-3.691, 8.044, 12.675], [2.055, 9.815, 12.727], [-2.839, 5.078, 12.763], [-6.557, 10.696, 13.306], [-0.915, 12.334, 13.424], [0.586, 5.998, 13.472], [-0.032, 9.2, 13.473], [-5.827, 7.561, 13.709], [-3.45, 9.963, 14.102], [2.987, 8.231, 14.144], [-2.604, 6.784, 14.256], [-4.083, 13.194, 14.217], [-1.783, 3.595, 14.17], [0.386, 4.118, 15.046], [-1.235, 10.579, 15.05], [-6.883, 9.038, 15.08], [-1.996, 13.71, 15.124], [-0.429, 7.394, 15.101], [-5.093, 11.218, 15.095], [2.143, 6.346, 15.176], [1.385, 9.631, 15.18], [-4.26, 8.084, 15.189], [-3.462, 4.815, 15.183], [-1.283, 5.42, 16.047], [-2.104, 8.669, 16.055], [-2.935, 11.8, 16.041], [-3.702, 15.05, 16.051], [-0.525, 2.232, 16.064], [0.273, 11.04, 16.725], [-4.514, 6.214, 16.768], [-5.353, 9.459, 16.744], [1.881, 4.589, 16.727], [1.101, 7.82, 16.73], [-0.261, 4.01, 17.617], [-1.06, 7.212, 17.632], [-1.868, 10.434, 17.626], [-2.652, 13.633, 17.626], [-7.486, 8.813, 17.614], [-2.814, 4.953, 17.688], [-3.642, 8.175, 17.675], [-4.439, 11.377, 17.69], [2.787, 6.544, 17.681], [1.975, 9.769, 17.676], [0.632, 5.947, 18.588], [-0.188, 9.153, 18.595], [-0.961, 12.362, 18.6], [-5.79, 7.564, 18.595], [-6.588, 10.762, 18.579], [-1.78, 3.545, 19.267], [-2.595, 6.739, 19.262], [-3.361, 9.968, 19.278], [-4.167, 13.17, 19.272], [3.029, 8.361, 19.261], [0.375, 4.132, 20.169], [-0.44, 7.324, 20.167], [-1.202, 10.583, 20.207], [-2.031, 13.787, 20.183], [-6.853, 8.99, 20.176], [-3.473, 4.795, 20.252], [-4.267, 8.034, 20.23], [-5.066, 11.226, 20.241], [2.156, 6.405, 20.224], [1.335, 9.641, 20.21], [-1.336, 5.366, 21.126], [-2.107, 8.629, 21.105], [-2.906, 11.848, 21.132], [-3.71, 15.078, 21.111], [-0.569, 2.218, 21.121], [0.337, 11.03, 21.884], [-4.526, 6.232, 21.82], [-5.334, 9.462, 21.799], [1.928, 4.59, 21.785], [1.065, 7.83, 21.781]]}}, {"contact_face": "(100)", "contact_strains_percent": [1.9, 1.7], "area_angstrom2": 96.6, "formula": "Al24In24Ni60P55Si50", "electron_barrier_eV": 1.02, "hole_barrier_eV": 1.21, "interface_energy_J_per_m2": 1.17, "rough_electron_barriers_at_the_semiconductors_upper_and_lower_faces_from_the_field_in_its_middle_eV": [1.15, 0.89], "k_mesh": [6, 2, 1], "largest_force_eV_per_angstrom": 0.058, "relaxation_settled": true, "thickest_mixed_layer_angstrom": 0.0, "contact_atoms": 110, "contact_atoms_over_3.6_angstrom_from_the_semiconductors": 70, "structure_from_the_learned_potential": {"lattice_angstrom": [[4.012, 4.012, 0.0], [-12.035, 12.035, 0.0], [0.178, -0.19, 37.946]], "species": ["Ni", "Ni", "Ni", "Ni", "Ni", "Ni", "Ni", "Ni", "Ni", "Ni", "Si", "Si", "Si", "Si", "Si", "Si", "Si", "Si", "Si", "Si", "Ni", "Ni", "Ni", "Ni", "Ni", "Ni", "Ni", "Ni", "Ni", "Ni", "P", "P", "P", "P", "P", "P", "P", "In", "In", "In", "In", "In", "In", "P", "P", "P", "P", "P", "P", "Al", "Al", "Al", "Al", "Al", "Al", "P", "P", "P", "P", "P", "P", "In", "In", "In", "In", "In", "In", "P", "P", "P", "P", "P", "P", "Al", "Al", "Al", "Al", "Al", "Al", "P", "P", "P", "P", "P", "P", "In", "In", "In", "In", "In", "In", "P", "P", "P", "P", "P", "P", "Al", "Al", "Al", "Al", "Al", "Al", "P", "P", "P", "P", "P", "P", "In", "In", "In", "In", "In", "In", "P", "P", "P", "P", "P", "P", "Al", "Al", "Al", "Al", "Al", "Al", "P", "P", "P", "P", "P", "P", "Ni", "Ni", "Ni", "Ni", "Ni", "Ni", "Ni", "Ni", "Ni", "Ni", "Si", "Si", "Si", "Si", "Si", "Si", "Si", "Si", "Si", "Si", "Ni", "Ni", "Ni", "Ni", "Ni", "Ni", "Ni", "Ni", "Ni", "Ni", "Si", "Si", "Si", "Si", "Si", "Si", "Si", "Si", "Si", "Si", "Ni", "Ni", "Ni", "Ni", "Ni", "Ni", "Ni", "Ni", "Ni", "Ni", "Si", "Si", "Si", "Si", "Si", "Si", "Si", "Si", "Si", "Si", "Ni", "Ni", "Ni", "Ni", "Ni", "Ni", "Ni", "Ni", "Ni", "Ni", "Si", "Si", "Si", "Si", "Si", "Si", "Si", "Si", "Si", "Si"], "cartesian_positions_angstrom": [[-5.436, 12.819, -15.422], [-3.005, 10.436, -15.331], [-0.668, 8.014, -15.294], [-7.83, 15.265, -15.321], [1.777, 5.506, -15.282], [-5.756, 10.069, -15.306], [-8.18, 12.464, -15.294], [-0.974, 5.201, -15.253], [1.412, 2.847, -15.232], [-3.39, 7.662, -15.214], [-2.581, 3.592, -14.466], [-7.342, 8.583, -14.456], [-9.741, 10.909, -14.368], [-0.164, 1.329, -14.303], [-4.937, 6.048, -14.251], [-8.943, 14.084, -13.763], [-1.808, 6.82, -13.688], [-6.484, 11.687, -13.721], [-4.117, 9.407, -13.664], [0.654, 4.405, -13.557], [-1.486, 4.69, -12.896], [-8.994, 9.26, -12.926], [-6.67, 7.028, -12.873], [-4.123, 4.204, -12.797], [-8.519, 12.048, -12.802], [-11.599, 11.678, -12.779], [-6.21, 9.651, -12.764], [-1.897, 2.094, -12.727], [-3.874, 7.358, -12.71], [1.102, 2.276, -12.68], [-7.038, 13.558, -12.078], [-4.717, 11.284, -11.98], [2.396, 4.001, -11.827], [-1.985, 7.895, -11.525], [-10.101, 12.414, -11.344], [-5.455, 7.937, -11.314], [-2.583, 3.84, -11.269], [-5.902, 10.085, -9.953], [-1.993, 5.943, -9.892], [-2.02, 9.908, -9.885], [1.977, 5.799, -9.849], [-10.063, 10.296, -9.831], [1.985, 2.327, -9.748], [-7.967, 10.068, -8.414], [-4.006, 5.979, -8.304], [-0.026, 5.941, -8.275], [-0.047, 2.042, -8.27], [-3.993, 10.021, -8.273], [-8.024, 14.117, -8.227], [-7.988, 8.047, -7.039], [-0.005, 7.999, -7.015], [-8.0, 12.054, -7.021], [-4.014, 7.99, -7.002], [-0.053, 4.008, -6.937], [0.015, 0.044, -6.939], [-5.99, 12.046, -5.733], [-9.993, 12.038, -5.698], [-2.006, 8.013, -5.708], [-6.015, 8.031, -5.705], [1.994, 4.014, -5.69], [-2.045, 4.003, -5.673], [-6.018, 10.03, -4.14], [-6.018, 14.041, -4.14], [-2.006, 6.018, -4.14], [-2.006, 10.03, -4.14], [-10.03, 14.041, -4.14], [2.006, 6.018, -4.14], [-4.012, 10.03, -2.588], [-8.024, 10.03, -2.588], [0.0, 6.018, -2.588], [-4.012, 6.018, -2.588], [-8.024, 14.041, -2.588], [0.0, 2.006, -2.588], [-4.012, 12.035, -1.294], [-8.024, 12.035, -1.294], [0.0, 8.024, -1.294], [-4.012, 8.024, -1.294], [0.0, 0.0, -1.294], [0.0, 4.012, -1.294], [-6.018, 12.035, 0.0], [-10.03, 12.035, 0.0], [-2.006, 8.024, 0.0], [-6.018, 8.024, 0.0], [2.006, 4.012, 0.0], [-2.006, 4.012, 0.0], [-6.018, 10.03, 1.552], [-6.018, 14.041, 1.552], [-2.006, 6.018, 1.552], [-2.006, 10.03, 1.552], [-10.03, 14.041, 1.552], [2.006, 6.018, 1.552], [-4.012, 10.03, 3.104], [-8.024, 10.03, 3.104], [0.0, 6.018, 3.104], [-4.012, 6.018, 3.104], [-8.024, 14.041, 3.104], [0.0, 2.006, 3.104], [-4.012, 12.035, 4.398], [-8.024, 12.035, 4.398], [0.0, 8.024, 4.398], [-4.012, 8.024, 4.398], [0.0, 0.0, 4.398], [0.0, 4.012, 4.398], [-6.025, 11.97, 5.653], [-10.038, 12.076, 5.687], [-1.995, 8.014, 5.696], [-6.024, 8.002, 5.703], [2.015, 4.062, 5.71], [-2.0, 3.976, 5.711], [-6.055, 14.004, 7.107], [-1.952, 5.997, 7.238], [1.967, 2.065, 7.252], [-6.053, 10.004, 7.269], [-2.024, 10.007, 7.275], [-1.947, 2.019, 7.358], [-7.993, 14.011, 8.715], [-8.153, 10.0, 8.721], [-3.967, 6.023, 8.772], [-4.052, 9.996, 8.802], [0.009, 5.968, 8.867], [0.075, 2.133, 8.932], [-11.806, 12.015, 9.946], [-8.164, 12.008, 9.991], [-3.985, 4.023, 10.035], [-4.096, 12.049, 10.076], [-4.054, 7.971, 10.144], [0.18, 4.151, 10.479], [-6.18, 11.496, 11.138], [-1.999, 8.506, 11.225], [-6.123, 8.053, 11.379], [-2.082, 3.646, 11.435], [2.449, 3.924, 11.424], [-9.998, 12.328, 11.559], [-7.692, 15.053, 12.496], [-2.67, 10.18, 12.54], [1.75, 5.679, 12.532], [-0.352, 7.774, 12.599], [-7.922, 12.145, 12.581], [1.716, 2.24, 12.596], [-5.816, 9.935, 12.652], [-0.868, 5.086, 12.679], [-5.287, 12.559, 12.741], [-3.054, 7.521, 12.81], [-0.115, 1.116, 13.38], [-9.617, 10.677, 13.41], [-4.6, 5.934, 13.437], [-7.178, 8.221, 13.539], [-2.384, 3.581, 13.7], [0.827, 4.243, 14.016], [-3.998, 9.159, 14.1], [-8.715, 13.874, 14.146], [-1.5, 6.686, 14.231], [-6.42, 11.481, 14.313], [-11.261, 11.487, 15.004], [-6.356, 6.628, 15.056], [-1.596, 1.825, 15.045], [-4.034, 4.325, 15.103], [-8.827, 9.058, 15.087], [1.146, 2.189, 15.06], [-8.533, 11.81, 15.11], [-6.025, 9.378, 15.149], [-3.653, 7.048, 15.182], [-1.185, 4.632, 15.225], [0.34, 6.191, 16.053], [-2.11, 8.566, 16.032], [-4.45, 10.963, 16.031], [-6.932, 13.41, 16.013], [2.683, 3.74, 15.948], [-0.473, 2.925, 16.697], [-2.887, 5.385, 16.741], [-5.292, 7.752, 16.727], [-7.704, 10.188, 16.694], [-10.157, 12.581, 16.664], [1.967, 5.387, 17.567], [-0.436, 7.814, 17.602], [-2.834, 10.209, 17.588], [-5.262, 12.631, 17.556], [-7.702, 15.044, 17.553], [-0.787, 5.036, 17.684], [-3.194, 7.466, 17.693], [-5.607, 9.86, 17.651], [-8.052, 12.286, 17.638], [1.614, 2.641, 17.628], [-2.355, 3.478, 18.546], [-4.75, 5.892, 18.561], [-7.174, 8.301, 18.526], [-9.607, 10.726, 18.508], [0.047, 1.089, 18.522], [0.854, 4.282, 19.224], [-1.544, 6.69, 19.242], [-3.956, 9.108, 19.229], [-6.389, 11.516, 19.187], [-8.786, 13.934, 19.211], [-1.604, 1.826, 20.1], [-4.002, 4.238, 20.127], [-6.394, 6.656, 20.097], [-8.834, 9.075, 20.046], [-11.237, 11.489, 20.093], [-1.248, 4.586, 20.197], [-3.646, 7.009, 20.203], [-6.054, 9.423, 20.151], [-8.487, 11.84, 20.154], [1.151, 2.182, 20.173], [0.318, 6.15, 21.084], [-2.098, 8.573, 21.071], [-4.48, 10.991, 21.011], [-6.918, 13.409, 21.025], [2.707, 3.738, 21.049], [-0.498, 2.91, 21.747], [-2.907, 5.373, 21.766], [-5.289, 7.767, 21.742], [-7.702, 10.185, 21.676], [-10.118, 12.595, 21.745]]}, "structure_relaxed_in_r2scan": {"lattice_angstrom": [[4.012, 4.012, 0.0], [-12.035, 12.035, 0.0], [0.174, -0.189, 37.91]], "species": ["Ni", "Ni", "Ni", "Ni", "Ni", "Ni", "Ni", "Ni", "Ni", "Ni", "Si", "Si", "Si", "Si", "Si", "Si", "Si", "Si", "Si", "Si", "Ni", "Ni", "Ni", "Ni", "Ni", "Ni", "Ni", "Ni", "Ni", "Ni", "P", "P", "P", "P", "P", "P", "P", "In", "In", "In", "In", "In", "In", "P", "P", "P", "P", "P", "P", "Al", "Al", "Al", "Al", "Al", "Al", "P", "P", "P", "P", "P", "P", "In", "In", "In", "In", "In", "In", "P", "P", "P", "P", "P", "P", "Al", "Al", "Al", "Al", "Al", "Al", "P", "P", "P", "P", "P", "P", "In", "In", "In", "In", "In", "In", "P", "P", "P", "P", "P", "P", "Al", "Al", "Al", "Al", "Al", "Al", "P", "P", "P", "P", "P", "P", "In", "In", "In", "In", "In", "In", "P", "P", "P", "P", "P", "P", "Al", "Al", "Al", "Al", "Al", "Al", "P", "P", "P", "P", "P", "P", "Ni", "Ni", "Ni", "Ni", "Ni", "Ni", "Ni", "Ni", "Ni", "Ni", "Si", "Si", "Si", "Si", "Si", "Si", "Si", "Si", "Si", "Si", "Ni", "Ni", "Ni", "Ni", "Ni", "Ni", "Ni", "Ni", "Ni", "Ni", "Si", "Si", "Si", "Si", "Si", "Si", "Si", "Si", "Si", "Si", "Ni", "Ni", "Ni", "Ni", "Ni", "Ni", "Ni", "Ni", "Ni", "Ni", "Si", "Si", "Si", "Si", "Si", "Si", "Si", "Si", "Si", "Si", "Ni", "Ni", "Ni", "Ni", "Ni", "Ni", "Ni", "Ni", "Ni", "Ni", "Si", "Si", "Si", "Si", "Si", "Si", "Si", "Si", "Si", "Si"], "cartesian_positions_angstrom": [[-5.418, 12.846, -15.404], [-2.978, 10.453, -15.323], [-0.667, 8.009, -15.282], [-7.8, 15.236, -15.27], [1.772, 5.522, -15.254], [-5.739, 10.104, -15.29], [-8.139, 12.459, -15.265], [-0.973, 5.213, -15.221], [1.414, 2.846, -15.193], [-3.362, 7.676, -15.202], [-2.595, 3.608, -14.44], [-7.313, 8.598, -14.435], [-9.73, 10.923, -14.265], [-0.162, 1.299, -14.299], [-4.894, 6.052, -14.273], [-8.967, 14.027, -13.738], [-1.811, 6.831, -13.667], [-6.416, 11.694, -13.68], [-4.092, 9.429, -13.685], [0.632, 4.412, -13.527], [-1.513, 4.706, -12.873], [-8.924, 9.25, -12.934], [-6.586, 7.008, -12.896], [-4.174, 4.235, -12.788], [-8.425, 12.063, -12.754], [-11.708, 11.667, -12.749], [-6.128, 9.646, -12.731], [-1.909, 2.085, -12.718], [-3.912, 7.42, -12.695], [1.09, 2.269, -12.658], [-6.953, 13.582, -12.055], [-4.624, 11.302, -11.965], [2.325, 4.017, -11.789], [-2.023, 7.916, -11.495], [-10.109, 12.386, -11.408], [-5.49, 7.907, -11.281], [-2.607, 3.82, -11.28], [-5.958, 10.124, -9.994], [-1.978, 5.926, -9.917], [-2.018, 9.88, -9.826], [1.982, 5.816, -9.841], [-10.049, 10.299, -9.806], [1.952, 2.272, -9.778], [-7.967, 10.077, -8.39], [-3.984, 5.967, -8.307], [-0.025, 5.93, -8.289], [-0.053, 2.031, -8.264], [-4.032, 10.018, -8.295], [-8.046, 14.116, -8.251], [-7.997, 8.04, -7.04], [-0.003, 7.986, -7.018], [-8.006, 12.064, -7.016], [-4.019, 7.991, -7.012], [-0.055, 4.001, -6.94], [-0.001, 0.029, -6.944], [-5.995, 12.049, -5.726], [-10.006, 12.039, -5.698], [-2.01, 8.014, -5.711], [-6.019, 8.026, -5.708], [1.985, 4.014, -5.684], [-2.047, 4.002, -5.67], [-6.018, 10.03, -4.14], [-6.018, 14.041, -4.14], [-2.006, 6.018, -4.14], [-2.006, 10.03, -4.14], [-10.03, 14.041, -4.14], [2.006, 6.018, -4.14], [-4.012, 10.03, -2.588], [-8.024, 10.03, -2.588], [0.0, 6.018, -2.588], [-4.012, 6.018, -2.588], [-8.024, 14.041, -2.588], [0.0, 2.006, -2.588], [-4.012, 12.035, -1.294], [-8.024, 12.035, -1.294], [0.0, 8.024, -1.294], [-4.012, 8.024, -1.294], [0.0, 0.0, -1.294], [0.0, 4.012, -1.294], [-6.018, 12.035, 0.0], [-10.03, 12.035, 0.0], [-2.006, 8.024, 0.0], [-6.018, 8.024, 0.0], [2.006, 4.012, 0.0], [-2.006, 4.012, 0.0], [-6.018, 10.03, 1.552], [-6.018, 14.041, 1.552], [-2.006, 6.018, 1.552], [-2.006, 10.03, 1.552], [-10.03, 14.041, 1.552], [2.006, 6.018, 1.552], [-4.012, 10.03, 3.104], [-8.024, 10.03, 3.104], [0.0, 6.018, 3.104], [-4.012, 6.018, 3.104], [-8.024, 14.041, 3.104], [0.0, 2.006, 3.104], [-4.012, 12.035, 4.398], [-8.024, 12.035, 4.398], [0.0, 8.024, 4.398], [-4.012, 8.024, 4.398], [0.0, 0.0, 4.398], [0.0, 4.012, 4.398], [-6.026, 11.973, 5.659], [-10.039, 12.065, 5.689], [-2.001, 8.02, 5.694], [-6.027, 8.008, 5.706], [2.01, 4.048, 5.703], [-2.003, 3.988, 5.705], [-6.062, 13.999, 7.128], [-1.972, 6.005, 7.237], [1.964, 2.05, 7.251], [-6.064, 10.008, 7.279], [-2.039, 10.01, 7.274], [-1.976, 2.014, 7.325], [-8.008, 14.009, 8.73], [-8.159, 10.003, 8.745], [-3.987, 6.016, 8.771], [-4.063, 10.004, 8.817], [-0.005, 5.973, 8.849], [0.036, 2.093, 8.898], [-11.88, 12.006, 9.973], [-8.188, 12.012, 10.003], [-4.005, 4.012, 10.026], [-4.11, 12.047, 10.095], [-4.066, 7.967, 10.132], [0.131, 4.094, 10.364], [-6.207, 11.502, 11.166], [-2.015, 8.477, 11.206], [-6.119, 8.054, 11.379], [-2.09, 3.668, 11.432], [2.319, 3.906, 11.395], [-10.034, 12.313, 11.576], [-7.733, 15.093, 12.511], [-2.617, 10.175, 12.556], [1.823, 5.688, 12.56], [-0.312, 7.776, 12.571], [-7.958, 12.162, 12.585], [1.732, 2.219, 12.624], [-5.784, 9.916, 12.657], [-0.81, 5.074, 12.667], [-5.277, 12.549, 12.742], [-3.05, 7.533, 12.82], [-0.097, 1.143, 13.408], [-9.617, 10.671, 13.385], [-4.561, 5.92, 13.43], [-7.164, 8.229, 13.531], [-2.344, 3.608, 13.69], [0.852, 4.296, 14.057], [-3.971, 9.174, 14.121], [-8.724, 13.885, 14.177], [-1.467, 6.682, 14.201], [-6.411, 11.47, 14.3], [-11.247, 11.49, 15.002], [-6.344, 6.643, 15.058], [-1.579, 1.861, 15.078], [-3.998, 4.322, 15.108], [-8.814, 9.055, 15.084], [1.148, 2.215, 15.082], [-8.518, 11.808, 15.101], [-6.025, 9.381, 15.15], [-3.627, 7.046, 15.173], [-1.177, 4.635, 15.234], [0.357, 6.2, 16.062], [-2.084, 8.584, 16.013], [-4.438, 10.979, 16.03], [-6.911, 13.416, 16.007], [2.711, 3.765, 15.964], [-0.452, 2.951, 16.736], [-2.869, 5.394, 16.761], [-5.27, 7.769, 16.728], [-7.691, 10.194, 16.704], [-10.14, 12.592, 16.673], [1.978, 5.391, 17.574], [-0.431, 7.816, 17.59], [-2.821, 10.214, 17.576], [-5.26, 12.642, 17.56], [-7.689, 15.044, 17.544], [-0.772, 5.058, 17.683], [-3.171, 7.484, 17.671], [-5.596, 9.877, 17.637], [-8.034, 12.294, 17.626], [1.643, 2.649, 17.627], [-2.354, 3.473, 18.547], [-4.743, 5.898, 18.548], [-7.168, 8.301, 18.514], [-9.607, 10.74, 18.509], [0.06, 1.087, 18.529], [0.864, 4.277, 19.224], [-1.542, 6.692, 19.237], [-3.942, 9.117, 19.213], [-6.388, 11.51, 19.184], [-8.778, 13.942, 19.215], [-1.587, 1.828, 20.116], [-3.986, 4.249, 20.125], [-6.373, 6.678, 20.098], [-8.824, 9.09, 20.043], [-11.221, 11.505, 20.118], [-1.242, 4.584, 20.191], [-3.642, 7.024, 20.191], [-6.039, 9.424, 20.14], [-8.481, 11.843, 20.159], [1.157, 2.185, 20.19], [0.324, 6.158, 21.057], [-2.076, 8.588, 21.034], [-4.464, 11.017, 20.981], [-6.902, 13.415, 20.998], [2.726, 3.741, 21.056], [-0.494, 2.927, 21.752], [-2.889, 5.387, 21.741], [-5.263, 7.799, 21.735], [-7.687, 10.199, 21.659], [-10.088, 12.6, 21.761]]}}, {"contact_face": "(100)", "contact_strains_percent": [3.2, -2.4], "area_angstrom2": 112.7, "formula": "Al28In28Ni86P63Si72", "electron_barrier_eV": 0.99, "hole_barrier_eV": 1.24, "interface_energy_J_per_m2": 1.1, "rough_electron_barriers_at_the_semiconductors_upper_and_lower_faces_from_the_field_in_its_middle_eV": [1.15, 0.83], "k_mesh": [4, 2, 1], "largest_force_eV_per_angstrom": 0.068, "relaxation_settled": true, "thickest_mixed_layer_angstrom": 0.5, "contact_atoms": 158, "contact_atoms_over_3.6_angstrom_from_the_semiconductors": 110, "structure_from_the_learned_potential": {"lattice_angstrom": [[4.012, 8.024, 0.0], [-12.035, 4.012, 0.0], [0.49, 0.357, 40.462]], "species": ["Ni", "Ni", "Ni", "Ni", "Ni", "Ni", "Ni", "Ni", "Ni", "Ni", "Ni", "Ni", "Si", "Si", "Si", "Si", "Si", "Si", "Si", "Si", "Si", "Si", "Si", "Si", "Ni", "Ni", "Ni", "Ni", "Ni", "Ni", "Ni", "Ni", "Ni", "Ni", "Ni", "Ni", "Ni", "P", "P", "P", "P", "P", "P", "P", "In", "In", "In", "In", "In", "In", "In", "P", "P", "P", "P", "P", "P", "P", "Al", "Al", "Al", "Al", "Al", "Al", "Al", "P", "P", "P", "P", "P", "P", "P", "In", "In", "In", "In", "In", "In", "In", "P", "P", "P", "P", "P", "P", "P", "Al", "Al", "Al", "Al", "Al", "Al", "Al", "P", "P", "P", "P", "P", "P", "P", "In", "In", "In", "In", "In", "In", "In", "P", "P", "P", "P", "P", "P", "P", "Al", "Al", "Al", "Al", "Al", "Al", "Al", "P", "P", "P", "P", "P", "P", "P", "In", "In", "In", "In", "In", "In", "In", "P", "P", "P", "P", "P", "P", "P", "Al", "Al", "Al", "Al", "Al", "Al", "Al", "Ni", "P", "P", "P", "P", "P", "P", "P", "Ni", "Ni", "Ni", "Ni", "Ni", "Ni", "Ni", "Ni", "Ni", "Ni", "Ni", "Ni", "Si", "Si", "Si", "Si", "Si", "Si", "Si", "Si", "Si", "Si", "Si", "Si", "Ni", "Ni", "Ni", "Ni", "Ni", "Ni", "Ni", "Ni", "Ni", "Ni", "Ni", "Ni", "Si", "Si", "Si", "Si", "Si", "Si", "Si", "Si", "Si", "Si", "Si", "Si", "Ni", "Ni", "Ni", "Ni", "Ni", "Ni", "Ni", "Ni", "Ni", "Ni", "Ni", "Ni", "Si", "Si", "Si", "Si", "Si", "Si", "Si", "Si", "Si", "Si", "Si", "Si", "Ni", "Ni", "Ni", "Ni", "Ni", "Ni", "Ni", "Ni", "Ni", "Ni", "Ni", "Ni", "Si", "Si", "Si", "Si", "Si", "Si", "Si", "Si", "Si", "Si", "Si", "Si", "Ni", "Ni", "Ni", "Ni", "Ni", "Ni", "Ni", "Ni", "Ni", "Ni", "Ni", "Ni", "Si", "Si", "Si", "Si", "Si", "Si", "Si", "Si", "Si", "Si", "Si", "Si"], "cartesian_positions_angstrom": [[3.478, 7.713, -15.291], [-8.041, 8.36, -15.3], [-2.554, 9.711, -15.273], [-1.309, 3.034, -15.222], [-2.029, 6.408, -15.228], [-7.349, 5.02, -15.208], [-4.278, 7.641, -15.226], [1.68, 5.535, -15.174], [-3.641, 4.203, -15.152], [-9.692, 6.227, -15.133], [1.058, 8.831, -15.142], [-4.957, 10.715, -15.113], [-6.343, 6.999, -14.512], [-0.471, 5.037, -14.358], [-5.766, 3.664, -14.314], [-1.103, 8.242, -14.229], [0.196, 1.652, -14.238], [-7.144, 10.186, -14.216], [2.088, 7.342, -13.634], [-3.619, 6.021, -13.568], [-2.785, 2.562, -13.535], [-3.881, 9.39, -13.482], [-9.593, 8.076, -13.496], [-8.386, 5.802, -13.265], [-7.453, 8.087, -12.913], [-7.783, 3.62, -12.819], [-4.967, 7.635, -12.816], [-7.802, 11.874, -12.787], [-0.657, 3.43, -12.713], [-1.816, 9.902, -12.715], [1.0, 5.616, -12.715], [-4.281, 4.017, -12.671], [0.466, 8.531, -12.624], [-6.277, 5.632, -12.617], [-1.521, 6.177, -12.618], [-10.468, 6.123, -12.549], [-5.801, 10.035, -12.421], [-9.803, 4.099, -11.79], [-2.379, 4.162, -11.551], [-1.386, 8.079, -11.513], [2.403, 8.045, -11.438], [-6.061, 3.811, -11.391], [1.066, 3.897, -11.37], [-6.241, 8.118, -11.159], [-1.964, 2.138, -9.975], [1.959, 6.02, -9.953], [-1.966, 6.072, -9.861], [-6.01, 5.941, -9.83], [-10.039, 5.887, -9.832], [-6.024, 10.277, -9.76], [-1.982, 9.897, -9.727], [-8.088, 10.04, -8.316], [-3.987, 6.042, -8.312], [-0.023, 1.992, -8.297], [-8.031, 6.015, -8.291], [-3.921, 2.008, -8.292], [0.026, 6.031, -8.293], [-4.019, 10.04, -8.241], [-8.022, 8.038, -7.012], [-3.973, 4.02, -7.005], [0.025, 4.009, -7.007], [3.964, 8.022, -6.992], [0.015, 8.035, -6.99], [-4.033, 8.021, -6.973], [-8.013, 4.031, -6.959], [-10.049, 4.005, -5.712], [2.02, 4.012, -5.705], [-5.987, 4.02, -5.707], [-6.033, 8.02, -5.698], [1.993, 8.022, -5.678], [-1.978, 4.014, -5.705], [-2.007, 8.026, -5.71], [-6.018, 10.03, -4.14], [-10.03, 6.018, -4.14], [-2.006, 10.03, -4.14], [-6.018, 6.018, -4.14], [2.006, 6.018, -4.14], [-2.006, 2.006, -4.14], [-2.006, 6.018, -4.14], [-4.012, 10.03, -2.588], [-8.024, 6.018, -2.588], [-4.012, 2.006, -2.588], [-4.012, 6.018, -2.588], [-8.024, 10.03, -2.588], [0.0, 2.006, -2.588], [0.0, 6.018, -2.588], [-8.024, 4.012, -1.294], [-8.024, 8.024, -1.294], [-4.012, 4.012, -1.294], [-4.012, 8.024, -1.294], [0.0, 0.0, -1.294], [0.0, 4.012, -1.294], [0.0, 8.024, -1.294], [-10.03, 4.012, 0.0], [2.006, 4.012, 0.0], [-6.018, 4.012, 0.0], [-6.018, 8.024, 0.0], [2.006, 8.024, 0.0], [-2.006, 4.012, 0.0], [-2.006, 8.024, 0.0], [-6.018, 10.03, 1.552], [-10.03, 6.018, 1.552], [-2.006, 10.03, 1.552], [-6.018, 6.018, 1.552], [2.006, 6.018, 1.552], [-2.006, 2.006, 1.552], [-2.006, 6.018, 1.552], [-4.012, 10.03, 3.104], [-8.024, 6.018, 3.104], [-4.012, 2.006, 3.104], [-4.012, 6.018, 3.104], [-8.024, 10.03, 3.104], [0.0, 2.006, 3.104], [0.0, 6.018, 3.104], [-8.024, 4.012, 4.398], [-8.024, 8.024, 4.398], [-4.012, 4.012, 4.398], [-4.012, 8.024, 4.398], [0.0, 0.0, 4.398], [0.0, 4.012, 4.398], [0.0, 8.024, 4.398], [-10.035, 4.033, 5.699], [2.015, 4.039, 5.733], [-6.019, 4.004, 5.71], [-6.02, 7.99, 5.696], [1.995, 7.96, 5.684], [-2.002, 3.998, 5.677], [-1.999, 8.031, 5.667], [-2.07, 1.954, 7.176], [-1.906, 6.031, 7.19], [-6.037, 10.016, 7.204], [-2.003, 10.005, 7.248], [-6.046, 6.004, 7.296], [-9.958, 6.037, 7.293], [1.959, 6.025, 7.355], [-0.062, 2.12, 8.662], [-3.91, 5.908, 8.687], [-4.051, 9.962, 8.747], [-8.0, 10.249, 8.819], [-4.011, 1.892, 8.806], [-7.998, 6.031, 8.888], [-0.05, 6.119, 8.935], [-4.109, 7.908, 9.901], [-7.881, 3.956, 9.987], [-3.867, 3.936, 9.988], [-11.856, 4.249, 10.007], [-0.21, 4.007, 10.027], [0.051, 8.094, 10.411], [-8.346, 9.258, 10.914], [-8.155, 6.806, 11.082], [-6.05, 7.459, 11.099], [-9.788, 4.514, 11.276], [-5.866, 3.872, 11.283], [1.773, 3.907, 11.278], [-2.331, 8.254, 11.4], [-2.13, 3.256, 11.55], [2.393, 7.762, 11.555], [-6.172, 5.698, 12.497], [-2.963, 1.213, 12.504], [1.638, 5.844, 12.503], [-0.143, 3.758, 12.515], [-5.559, 2.078, 12.531], [-0.793, 7.07, 12.529], [-3.87, 4.292, 12.528], [-11.575, 4.146, 12.548], [-6.823, 8.75, 12.632], [-4.462, 7.798, 12.652], [-10.034, 6.251, 12.688], [-5.202, 11.012, 12.761], [-1.779, 5.097, 13.3], [-7.094, 3.609, 13.399], [-7.903, 6.852, 13.434], [-0.875, 1.718, 13.435], [-8.308, 10.222, 13.445], [-2.364, 8.29, 13.65], [-4.668, 5.938, 14.099], [0.73, 7.359, 14.124], [-4.046, 2.575, 14.142], [1.365, 4.029, 14.158], [-5.338, 9.236, 14.228], [-10.072, 4.531, 14.25], [-6.847, 5.373, 15.002], [-0.79, 3.511, 15.005], [3.864, 8.03, 15.037], [-7.506, 8.655, 15.057], [-1.425, 6.736, 15.056], [-6.153, 2.097, 15.062], [-3.159, 4.545, 15.07], [-2.437, 1.27, 15.086], [2.229, 5.924, 15.119], [-9.265, 6.509, 15.161], [-8.532, 3.158, 15.18], [-3.851, 7.817, 15.197], [-5.267, 4.022, 15.971], [-5.966, 7.281, 16.013], [0.634, 1.992, 16.007], [-6.666, 10.622, 16.027], [0.121, 5.378, 16.002], [-0.561, 8.706, 15.985], [-3.614, 9.665, 16.738], [-8.312, 4.975, 16.71], [2.398, 7.696, 16.717], [-8.994, 8.315, 16.721], [-2.242, 3.045, 16.69], [-2.908, 6.315, 16.723], [-5.492, 2.206, 17.576], [-6.184, 5.51, 17.579], [-11.521, 4.201, 17.584], [-6.857, 8.837, 17.59], [-0.131, 3.581, 17.581], [-0.792, 6.915, 17.581], [-9.177, 3.032, 17.684], [-9.857, 6.375, 17.665], [-3.109, 1.104, 17.658], [1.56, 5.75, 17.682], [-3.8, 4.406, 17.66], [-4.473, 7.712, 17.68], [-7.052, 3.585, 18.544], [-7.729, 6.91, 18.538], [-0.988, 1.626, 18.534], [-8.355, 10.286, 18.545], [-1.67, 4.964, 18.546], [-2.35, 8.29, 18.544], [-5.381, 9.26, 19.256], [-10.05, 4.592, 19.259], [0.678, 7.312, 19.255], [1.342, 3.945, 19.263], [-4.019, 2.613, 19.254], [-4.709, 5.929, 19.258], [-6.138, 2.058, 20.122], [-6.834, 5.381, 20.131], [-0.132, 0.048, 20.133], [-7.505, 8.712, 20.126], [-0.791, 3.403, 20.132], [-1.454, 6.751, 20.12], [-8.525, 3.177, 20.213], [-9.192, 6.524, 20.217], [-2.47, 1.22, 20.214], [2.197, 5.893, 20.217], [-3.152, 4.549, 20.212], [-3.833, 7.873, 20.208], [-5.277, 4.001, 21.078], [-5.962, 7.316, 21.085], [0.72, 1.982, 21.096], [-6.645, 10.663, 21.087], [0.075, 5.339, 21.08], [-0.584, 8.689, 21.083], [-3.601, 9.683, 21.79], [-8.316, 4.981, 21.809], [2.427, 7.681, 21.812], [-8.998, 8.324, 21.793], [-2.268, 2.997, 21.808], [-2.936, 6.338, 21.791], [-5.474, 2.226, 22.663], [-6.188, 5.513, 22.678], [-11.476, 4.21, 22.704], [-6.865, 8.86, 22.646], [-0.154, 3.542, 22.682], [-0.818, 6.88, 22.653], [-9.162, 3.046, 22.75], [-9.847, 6.388, 22.775], [-3.124, 1.049, 22.767], [1.537, 5.744, 22.762], [-3.805, 4.396, 22.757], [-4.477, 7.744, 22.738], [-7.056, 3.578, 23.653], [-7.736, 6.909, 23.619], [-0.992, 1.596, 23.642], [-8.366, 10.292, 23.612], [-1.684, 4.952, 23.638], [-2.33, 8.309, 23.571], [-5.42, 9.303, 24.309], [-9.936, 4.58, 24.424], [0.616, 7.286, 24.341], [1.307, 3.942, 24.365], [-3.974, 2.603, 24.343], [-4.663, 5.944, 24.308]]}, "structure_relaxed_in_r2scan": {"lattice_angstrom": [[4.012, 8.024, 0.0], [-12.035, 4.012, 0.0], [0.469, 0.364, 40.434]], "species": ["Ni", "Ni", "Ni", "Ni", "Ni", "Ni", "Ni", "Ni", "Ni", "Ni", "Ni", "Ni", "Si", "Si", "Si", "Si", "Si", "Si", "Si", "Si", "Si", "Si", "Si", "Si", "Ni", "Ni", "Ni", "Ni", "Ni", "Ni", "Ni", "Ni", "Ni", "Ni", "Ni", "Ni", "Ni", "P", "P", "P", "P", "P", "P", "P", "In", "In", "In", "In", "In", "In", "In", "P", "P", "P", "P", "P", "P", "P", "Al", "Al", "Al", "Al", "Al", "Al", "Al", "P", "P", "P", "P", "P", "P", "P", "In", "In", "In", "In", "In", "In", "In", "P", "P", "P", "P", "P", "P", "P", "Al", "Al", "Al", "Al", "Al", "Al", "Al", "P", "P", "P", "P", "P", "P", "P", "In", "In", "In", "In", "In", "In", "In", "P", "P", "P", "P", "P", "P", "P", "Al", "Al", "Al", "Al", "Al", "Al", "Al", "P", "P", "P", "P", "P", "P", "P", "In", "In", "In", "In", "In", "In", "In", "P", "P", "P", "P", "P", "P", "P", "Al", "Al", "Al", "Al", "Al", "Al", "Al", "Ni", "P", "P", "P", "P", "P", "P", "P", "Ni", "Ni", "Ni", "Ni", "Ni", "Ni", "Ni", "Ni", "Ni", "Ni", "Ni", "Ni", "Si", "Si", "Si", "Si", "Si", "Si", "Si", "Si", "Si", "Si", "Si", "Si", "Ni", "Ni", "Ni", "Ni", "Ni", "Ni", "Ni", "Ni", "Ni", "Ni", "Ni", "Ni", "Si", "Si", "Si", "Si", "Si", "Si", "Si", "Si", "Si", "Si", "Si", "Si", "Ni", "Ni", "Ni", "Ni", "Ni", "Ni", "Ni", "Ni", "Ni", "Ni", "Ni", "Ni", "Si", "Si", "Si", "Si", "Si", "Si", "Si", "Si", "Si", "Si", "Si", "Si", "Ni", "Ni", "Ni", "Ni", "Ni", "Ni", "Ni", "Ni", "Ni", "Ni", "Ni", "Ni", "Si", "Si", "Si", "Si", "Si", "Si", "Si", "Si", "Si", "Si", "Si", "Si", "Ni", "Ni", "Ni", "Ni", "Ni", "Ni", "Ni", "Ni", "Ni", "Ni", "Ni", "Ni", "Si", "Si", "Si", "Si", "Si", "Si", "Si", "Si", "Si", "Si", "Si", "Si"], "cartesian_positions_angstrom": [[3.458, 7.691, -15.267], [-7.996, 8.362, -15.292], [-2.56, 9.726, -15.28], [-1.298, 3.018, -15.203], [-1.988, 6.394, -15.234], [-7.314, 5.041, -15.221], [-4.25, 7.616, -15.209], [1.697, 5.51, -15.174], [-3.632, 4.184, -15.15], [-9.679, 6.199, -15.143], [1.062, 8.822, -15.138], [-4.944, 10.762, -15.145], [-6.303, 6.998, -14.47], [-0.441, 5.024, -14.334], [-5.759, 3.687, -14.305], [-1.092, 8.273, -14.269], [0.213, 1.623, -14.235], [-7.101, 10.22, -14.21], [2.043, 7.325, -13.607], [-3.564, 5.997, -13.573], [-2.794, 2.556, -13.511], [-3.914, 9.403, -13.508], [-9.55, 8.032, -13.534], [-8.383, 5.78, -13.273], [-7.427, 8.086, -12.899], [-7.8, 3.611, -12.793], [-4.905, 7.607, -12.783], [-7.871, 11.879, -12.767], [-0.658, 3.399, -12.714], [-1.855, 9.948, -12.738], [1.06, 5.525, -12.71], [-4.276, 4.028, -12.678], [0.41, 8.56, -12.624], [-6.301, 5.64, -12.557], [-1.484, 6.256, -12.63], [-10.457, 6.112, -12.539], [-5.808, 10.017, -12.397], [-9.849, 4.074, -11.79], [-2.376, 4.152, -11.545], [-1.484, 8.133, -11.518], [2.343, 8.114, -11.42], [-6.058, 3.808, -11.401], [1.018, 3.85, -11.321], [-6.229, 8.115, -11.137], [-1.958, 2.172, -9.933], [1.925, 6.05, -9.993], [-1.957, 6.082, -9.884], [-6.006, 5.944, -9.828], [-10.034, 5.859, -9.839], [-6.033, 10.305, -9.764], [-1.974, 9.927, -9.7], [-8.111, 10.036, -8.349], [-3.977, 6.035, -8.327], [-0.008, 1.991, -8.289], [-8.031, 6.004, -8.297], [-3.92, 2.008, -8.272], [0.018, 6.027, -8.298], [-4.027, 10.042, -8.246], [-8.027, 8.036, -7.027], [-3.973, 4.024, -7.002], [0.028, 4.01, -7.007], [3.954, 8.01, -7.002], [0.007, 8.024, -6.986], [-4.04, 8.015, -6.983], [-8.019, 4.026, -6.956], [-10.059, 4.003, -5.708], [2.021, 4.016, -5.7], [-5.991, 4.023, -5.7], [-6.039, 8.021, -5.7], [1.989, 8.02, -5.672], [-1.978, 4.014, -5.698], [-2.016, 8.026, -5.706], [-6.018, 10.03, -4.14], [-10.03, 6.018, -4.14], [-2.006, 10.03, -4.14], [-6.018, 6.018, -4.14], [2.006, 6.018, -4.14], [-2.006, 2.006, -4.14], [-2.006, 6.018, -4.14], [-4.012, 10.03, -2.588], [-8.024, 6.018, -2.588], [-4.012, 2.006, -2.588], [-4.012, 6.018, -2.588], [-8.024, 10.03, -2.588], [0.0, 2.006, -2.588], [0.0, 6.018, -2.588], [-8.024, 4.012, -1.294], [-8.024, 8.024, -1.294], [-4.012, 4.012, -1.294], [-4.012, 8.024, -1.294], [0.0, 0.0, -1.294], [0.0, 4.012, -1.294], [0.0, 8.024, -1.294], [-10.03, 4.012, 0.0], [2.006, 4.012, 0.0], [-6.018, 4.012, 0.0], [-6.018, 8.024, 0.0], [2.006, 8.024, 0.0], [-2.006, 4.012, 0.0], [-2.006, 8.024, 0.0], [-6.018, 10.03, 1.552], [-10.03, 6.018, 1.552], [-2.006, 10.03, 1.552], [-6.018, 6.018, 1.552], [2.006, 6.018, 1.552], [-2.006, 2.006, 1.552], [-2.006, 6.018, 1.552], [-4.012, 10.03, 3.104], [-8.024, 6.018, 3.104], [-4.012, 2.006, 3.104], [-4.012, 6.018, 3.104], [-8.024, 10.03, 3.104], [0.0, 2.006, 3.104], [0.0, 6.018, 3.104], [-8.024, 4.012, 4.398], [-8.024, 8.024, 4.398], [-4.012, 4.012, 4.398], [-4.012, 8.024, 4.398], [0.0, 0.0, 4.398], [0.0, 4.012, 4.398], [0.0, 8.024, 4.398], [-10.033, 4.037, 5.703], [2.016, 4.046, 5.733], [-6.023, 4.008, 5.707], [-6.02, 8.0, 5.697], [1.994, 7.966, 5.683], [-2.001, 3.997, 5.678], [-1.999, 8.03, 5.665], [-2.072, 1.953, 7.188], [-1.901, 6.029, 7.191], [-6.037, 10.022, 7.216], [-2.002, 10.006, 7.246], [-6.046, 6.008, 7.294], [-9.95, 6.046, 7.293], [1.953, 6.033, 7.36], [-0.053, 2.135, 8.669], [-3.91, 5.899, 8.686], [-4.045, 9.957, 8.751], [-8.003, 10.267, 8.826], [-4.02, 1.891, 8.817], [-7.991, 6.038, 8.904], [-0.057, 6.123, 8.949], [-4.116, 7.897, 9.896], [-7.874, 3.956, 9.977], [-3.865, 3.932, 9.993], [-11.841, 4.266, 10.014], [-0.205, 4.017, 10.041], [-0.001, 8.098, 10.425], [-8.387, 9.295, 10.924], [-8.137, 6.862, 11.094], [-6.032, 7.452, 11.121], [-9.772, 4.517, 11.285], [-5.874, 3.863, 11.308], [1.773, 3.903, 11.291], [-2.362, 8.198, 11.422], [-2.144, 3.242, 11.555], [2.414, 7.762, 11.568], [-6.175, 5.681, 12.519], [-3.011, 1.178, 12.5], [1.642, 5.842, 12.521], [-0.156, 3.696, 12.507], [-5.55, 2.051, 12.533], [-0.813, 7.049, 12.551], [-3.86, 4.27, 12.533], [-11.568, 4.159, 12.555], [-6.833, 8.774, 12.626], [-4.454, 7.805, 12.667], [-9.992, 6.245, 12.698], [-5.214, 11.015, 12.782], [-1.76, 5.079, 13.278], [-7.098, 3.582, 13.376], [-7.869, 6.868, 13.423], [-0.914, 1.689, 13.415], [-8.322, 10.259, 13.446], [-2.342, 8.3, 13.672], [-4.669, 5.942, 14.101], [0.705, 7.345, 14.128], [-4.037, 2.56, 14.131], [1.341, 4.015, 14.137], [-5.336, 9.229, 14.226], [-10.059, 4.545, 14.248], [-6.833, 5.368, 15.005], [-0.799, 3.481, 15.019], [3.884, 8.054, 15.059], [-7.496, 8.691, 15.058], [-1.447, 6.721, 15.073], [-6.149, 2.118, 15.075], [-3.151, 4.548, 15.066], [-2.439, 1.244, 15.099], [2.215, 5.909, 15.128], [-9.235, 6.535, 15.157], [-8.513, 3.166, 15.183], [-3.842, 7.824, 15.208], [-5.248, 4.024, 15.968], [-5.966, 7.292, 15.997], [0.676, 2.012, 15.998], [-6.635, 10.649, 16.019], [0.106, 5.352, 15.989], [-0.572, 8.695, 15.973], [-3.607, 9.677, 16.753], [-8.3, 4.986, 16.713], [2.402, 7.682, 16.718], [-8.971, 8.331, 16.727], [-2.266, 3.024, 16.689], [-2.926, 6.301, 16.736], [-5.489, 2.204, 17.568], [-6.166, 5.527, 17.564], [-11.522, 4.208, 17.574], [-6.841, 8.867, 17.579], [-0.149, 3.562, 17.575], [-0.806, 6.892, 17.576], [-9.168, 3.05, 17.685], [-9.84, 6.395, 17.656], [-3.124, 1.074, 17.657], [1.547, 5.741, 17.672], [-3.81, 4.386, 17.669], [-4.475, 7.722, 17.67], [-7.036, 3.602, 18.536], [-7.708, 6.929, 18.536], [-1.009, 1.615, 18.53], [-8.364, 10.287, 18.536], [-1.684, 4.944, 18.54], [-2.344, 8.286, 18.535], [-5.366, 9.277, 19.255], [-10.051, 4.61, 19.256], [0.662, 7.293, 19.258], [1.321, 3.937, 19.26], [-4.016, 2.602, 19.256], [-4.698, 5.933, 19.254], [-6.14, 2.059, 20.108], [-6.824, 5.395, 20.124], [-0.136, 0.048, 20.123], [-7.493, 8.735, 20.125], [-0.804, 3.385, 20.123], [-1.465, 6.738, 20.111], [-8.511, 3.202, 20.204], [-9.184, 6.546, 20.208], [-2.48, 1.203, 20.203], [2.189, 5.883, 20.2], [-3.156, 4.543, 20.216], [-3.825, 7.879, 20.198], [-5.281, 4.002, 21.06], [-5.953, 7.335, 21.055], [0.729, 1.98, 21.079], [-6.628, 10.676, 21.069], [0.064, 5.329, 21.065], [-0.593, 8.68, 21.069], [-3.602, 9.692, 21.773], [-8.304, 4.999, 21.79], [2.416, 7.668, 21.799], [-8.98, 8.332, 21.786], [-2.272, 2.983, 21.804], [-2.941, 6.334, 21.784], [-5.479, 2.224, 22.646], [-6.179, 5.543, 22.652], [-11.496, 4.205, 22.689], [-6.85, 8.864, 22.644], [-0.16, 3.543, 22.671], [-0.82, 6.872, 22.649], [-9.152, 3.065, 22.728], [-9.846, 6.392, 22.763], [-3.134, 1.041, 22.754], [1.529, 5.727, 22.748], [-3.81, 4.391, 22.749], [-4.474, 7.755, 22.723], [-7.043, 3.608, 23.612], [-7.736, 6.92, 23.594], [-1.002, 1.595, 23.624], [-8.375, 10.282, 23.588], [-1.692, 4.944, 23.619], [-2.332, 8.308, 23.552], [-5.394, 9.314, 24.307], [-9.985, 4.573, 24.4], [0.63, 7.279, 24.325], [1.291, 3.928, 24.353], [-3.995, 2.601, 24.333], [-4.666, 5.957, 24.292]]}}, {"contact_face": "(011)", "contact_strains_percent": [3.7, -6.4], "area_angstrom2": 96.6, "formula": "Al24In24Ni60P56Si48", "electron_barrier_eV": 1.1, "hole_barrier_eV": 1.14, "interface_energy_J_per_m2": 1.11, "rough_electron_barriers_at_the_semiconductors_upper_and_lower_faces_from_the_field_in_its_middle_eV": [1.03, 1.17], "k_mesh": [4, 2, 1], "largest_force_eV_per_angstrom": 0.115, "relaxation_settled": true, "thickest_mixed_layer_angstrom": 0.0, "contact_atoms": 108, "contact_atoms_over_3.6_angstrom_from_the_semiconductors": 60, "structure_from_the_learned_potential": {"lattice_angstrom": [[8.024, 0.0, 0.0], [0.0, 12.035, 0.0], [-3.421, 1.085, 37.249]], "species": ["Ni", "Ni", "Ni", "Ni", "Ni", "Ni", "Ni", "Ni", "Ni", "Ni", "Ni", "Ni", "Si", "Si", "Si", "Si", "Si", "Si", "Si", "Si", "Si", "Si", "Si", "Si", "Ni", "Ni", "Ni", "Ni", "Ni", "Ni", "Ni", "Ni", "Ni", "Ni", "Ni", "Ni", "P", "P", "P", "P", "P", "P", "P", "In", "In", "In", "In", "In", "In", "P", "P", "P", "P", "P", "P", "Al", "Al", "Al", "Al", "Al", "Al", "P", "P", "P", "P", "P", "P", "In", "In", "In", "In", "In", "In", "P", "P", "P", "P", "P", "P", "Al", "Al", "Al", "Al", "Al", "Al", "P", "P", "P", "P", "P", "P", "In", "In", "In", "In", "In", "In", "P", "P", "P", "P", "P", "P", "Al", "Al", "Al", "Al", "Al", "Al", "P", "P", "P", "P", "P", "P", "In", "In", "In", "In", "In", "In", "P", "P", "P", "P", "P", "P", "Al", "Al", "Al", "Al", "Al", "Al", "P", "P", "P", "P", "P", "P", "P", "Ni", "Ni", "Ni", "Ni", "Ni", "Ni", "Ni", "Ni", "Ni", "Ni", "Ni", "Ni", "Si", "Si", "Si", "Si", "Si", "Si", "Si", "Si", "Si", "Si", "Si", "Si", "Ni", "Ni", "Ni", "Ni", "Ni", "Ni", "Ni", "Ni", "Ni", "Ni", "Ni", "Ni", "Si", "Si", "Si", "Si", "Si", "Si", "Si", "Si", "Si", "Si", "Si", "Si", "Ni", "Ni", "Ni", "Ni", "Ni", "Ni", "Ni", "Ni", "Ni", "Ni", "Ni", "Ni", "Si", "Si", "Si", "Si", "Si", "Si", "Si", "Si", "Si", "Si", "Si", "Si"], "cartesian_positions_angstrom": [[0.87, 3.955, -15.819], [4.797, 4.026, -15.85], [2.139, 8.042, -15.788], [3.533, -0.047, -15.794], [6.247, 7.978, -15.777], [7.488, 0.023, -15.773], [5.714, 1.7, -15.553], [8.402, 9.744, -15.503], [1.793, 1.654, -15.509], [4.473, 9.653, -15.495], [7.175, 5.642, -15.504], [3.068, 5.756, -15.524], [5.158, 6.132, -14.767], [2.458, 10.143, -14.707], [7.794, 2.121, -14.661], [5.506, 11.607, -14.686], [2.798, 3.651, -14.701], [8.178, 7.632, -14.629], [5.173, 3.072, -13.753], [8.322, 4.632, -13.682], [2.466, 7.149, -13.644], [2.796, 0.548, -13.659], [5.567, 8.594, -13.635], [7.814, 11.13, -13.628], [6.26, 5.083, -12.992], [3.519, 9.086, -12.913], [4.934, 0.96, -12.902], [0.785, 1.061, -12.776], [2.269, 5.009, -12.592], [4.45, 6.685, -12.692], [7.64, 9.014, -12.668], [0.475, 6.712, -12.579], [1.742, 10.711, -12.615], [3.078, 2.647, -12.721], [7.156, 2.82, -12.545], [5.78, 10.681, -12.586], [4.3, 4.483, -11.995], [3.804, 11.287, -11.897], [6.477, 7.198, -11.828], [6.836, 0.57, -11.773], [1.663, 8.633, -11.685], [1.199, 3.165, -11.703], [6.1, 4.035, -10.891], [1.852, 6.157, -10.224], [6.198, 9.983, -10.137], [1.934, 1.444, -9.877], [2.038, 10.524, -9.754], [6.026, 1.79, -9.626], [6.057, 6.187, -9.471], [4.151, 10.015, -8.404], [8.005, 10.054, -8.292], [3.808, 6.08, -8.384], [0.05, 1.987, -8.183], [3.914, 1.957, -8.287], [0.179, 6.07, -8.219], [3.967, 4.042, -7.062], [0.023, 4.024, -6.972], [3.991, 8.061, -7.041], [4.034, 11.976, -7.006], [8.003, -0.012, -6.934], [0.044, 8.076, -6.965], [6.001, -0.005, -5.665], [5.99, 4.027, -5.741], [6.014, 8.016, -5.726], [2.022, -0.027, -5.695], [2.019, 4.011, -5.686], [2.036, 8.049, -5.677], [6.018, 10.03, -4.14], [6.018, 2.006, -4.14], [6.018, 6.018, -4.14], [2.006, 10.03, -4.14], [2.006, 2.006, -4.14], [2.006, 6.018, -4.14], [0.0, 10.03, -2.588], [0.0, 2.006, -2.588], [0.0, 6.018, -2.588], [4.012, 10.03, -2.588], [4.012, 2.006, -2.588], [4.012, 6.018, -2.588], [0.0, 0.0, -1.294], [0.0, 4.012, -1.294], [0.0, 8.024, -1.294], [4.012, 12.035, -1.294], [4.012, 4.012, -1.294], [4.012, 8.024, -1.294], [6.018, 0.0, 0.0], [6.018, 4.012, 0.0], [6.018, 8.024, 0.0], [2.006, 0.0, 0.0], [2.006, 4.012, 0.0], [2.006, 8.024, 0.0], [6.018, 10.03, 1.552], [6.018, 2.006, 1.552], [6.018, 6.018, 1.552], [2.006, 10.03, 1.552], [2.006, 2.006, 1.552], [2.006, 6.018, 1.552], [0.0, 10.03, 3.104], [0.0, 2.006, 3.104], [0.0, 6.018, 3.104], [4.012, 10.03, 3.104], [4.012, 2.006, 3.104], [4.012, 6.018, 3.104], [0.0, 0.0, 4.398], [0.0, 4.012, 4.398], [0.0, 8.024, 4.398], [4.012, 12.035, 4.398], [4.012, 4.012, 4.398], [4.012, 8.024, 4.398], [6.01, -0.013, 5.692], [6.013, 4.043, 5.666], [6.015, 7.994, 5.699], [2.011, -0.034, 5.707], [2.01, 4.03, 5.702], [2.013, 8.012, 5.712], [5.934, 2.039, 7.178], [1.969, 1.999, 7.214], [6.042, 10.004, 7.233], [6.017, 5.999, 7.28], [2.026, 6.025, 7.294], [2.064, 10.001, 7.292], [7.935, 2.03, 8.685], [0.017, 9.998, 8.791], [3.968, 2.02, 8.765], [0.002, 5.997, 8.843], [4.087, 9.974, 8.866], [4.038, 5.996, 8.879], [7.958, 0.044, 9.987], [7.902, 3.953, 10.077], [4.14, 0.008, 10.068], [0.131, 8.004, 10.14], [3.79, 3.965, 10.154], [4.31, 7.987, 10.228], [2.009, 0.36, 11.109], [5.832, 3.91, 11.392], [2.228, 7.717, 11.38], [6.097, 0.14, 11.429], [1.707, 3.88, 11.577], [6.308, 7.98, 11.698], [1.304, 10.417, 11.881], [3.136, 9.441, 12.575], [2.352, 5.84, 12.548], [7.207, 10.228, 12.584], [6.412, 5.832, 12.592], [1.417, 1.884, 12.627], [5.537, 2.004, 12.651], [7.636, 3.603, 12.763], [3.608, 3.68, 12.763], [0.358, 7.596, 12.848], [4.511, 7.436, 13.0], [4.931, 11.555, 13.176], [2.365, 11.745, 13.274], [3.492, 1.616, 13.605], [5.378, 9.397, 13.686], [0.407, 5.491, 13.684], [0.18, 11.99, 13.77], [5.564, 4.082, 13.813], [2.396, 7.731, 13.888], [8.004, 9.175, 14.588], [2.893, 5.01, 14.592], [0.548, 2.498, 14.618], [5.821, 6.509, 14.681], [3.194, 10.347, 14.748], [5.658, 0.997, 14.757], [7.934, 6.956, 15.453], [2.654, 2.885, 15.477], [6.599, 2.976, 15.554], [3.822, 6.968, 15.567], [1.212, 10.999, 15.607], [5.248, 10.866, 15.626], [3.551, 0.555, 15.694], [6.122, 8.576, 15.807], [0.866, 4.588, 15.786], [7.523, 0.654, 15.89], [2.005, 8.656, 15.901], [4.792, 4.654, 15.908], [4.128, 9.053, 16.736], [6.9, 5.106, 16.642], [1.592, 1.079, 16.657], [7.239, 10.526, 16.699], [1.836, 6.505, 16.69], [4.574, 2.484, 16.658], [4.231, 6.106, 17.658], [6.94, 2.072, 17.658], [1.577, 10.118, 17.697], [7.298, 7.596, 17.605], [1.966, 3.548, 17.601], [4.609, 11.597, 17.66], [5.293, 8.051, 18.489], [7.981, 4.037, 18.448], [2.616, 0.025, 18.512], [6.715, 11.979, 18.492], [1.356, 7.969, 18.477], [4.039, 3.95, 18.453], [6.22, 5.733, 18.76], [0.886, 1.718, 18.783], [3.531, 9.741, 18.846], [7.623, 9.661, 18.815], [2.273, 5.642, 18.799], [4.966, 1.636, 18.793], [5.623, 10.153, 19.642], [0.264, 6.153, 19.602], [2.968, 2.128, 19.611], [0.635, 11.629, 19.662], [3.311, 7.603, 19.658], [5.996, 3.61, 19.626], [5.708, 7.173, 20.58], [0.338, 3.156, 20.561], [3.022, 11.192, 20.618], [0.737, 8.668, 20.591], [3.395, 4.618, 20.578], [6.06, 0.629, 20.604]]}, "structure_relaxed_in_r2scan": {"lattice_angstrom": [[8.024, 0.0, 0.0], [0.0, 12.035, 0.0], [-3.39, 1.115, 37.252]], "species": ["Ni", "Ni", "Ni", "Ni", "Ni", "Ni", "Ni", "Ni", "Ni", "Ni", "Ni", "Ni", "Si", "Si", "Si", "Si", "Si", "Si", "Si", "Si", "Si", "Si", "Si", "Si", "Ni", "Ni", "Ni", "Ni", "Ni", "Ni", "Ni", "Ni", "Ni", "Ni", "Ni", "Ni", "P", "P", "P", "P", "P", "P", "P", "In", "In", "In", "In", "In", "In", "P", "P", "P", "P", "P", "P", "Al", "Al", "Al", "Al", "Al", "Al", "P", "P", "P", "P", "P", "P", "In", "In", "In", "In", "In", "In", "P", "P", "P", "P", "P", "P", "Al", "Al", "Al", "Al", "Al", "Al", "P", "P", "P", "P", "P", "P", "In", "In", "In", "In", "In", "In", "P", "P", "P", "P", "P", "P", "Al", "Al", "Al", "Al", "Al", "Al", "P", "P", "P", "P", "P", "P", "In", "In", "In", "In", "In", "In", "P", "P", "P", "P", "P", "P", "Al", "Al", "Al", "Al", "Al", "Al", "P", "P", "P", "P", "P", "P", "P", "Ni", "Ni", "Ni", "Ni", "Ni", "Ni", "Ni", "Ni", "Ni", "Ni", "Ni", "Ni", "Si", "Si", "Si", "Si", "Si", "Si", "Si", "Si", "Si", "Si", "Si", "Si", "Ni", "Ni", "Ni", "Ni", "Ni", "Ni", "Ni", "Ni", "Ni", "Ni", "Ni", "Ni", "Si", "Si", "Si", "Si", "Si", "Si", "Si", "Si", "Si", "Si", "Si", "Si", "Ni", "Ni", "Ni", "Ni", "Ni", "Ni", "Ni", "Ni", "Ni", "Ni", "Ni", "Ni", "Si", "Si", "Si", "Si", "Si", "Si", "Si", "Si", "Si", "Si", "Si", "Si"], "cartesian_positions_angstrom": [[0.871, 3.949, -15.825], [4.81, 3.999, -15.847], [2.145, 8.029, -15.809], [3.507, -0.072, -15.793], [6.23, 7.967, -15.802], [7.485, 0.009, -15.774], [5.718, 1.682, -15.526], [8.389, 9.722, -15.496], [1.768, 1.626, -15.503], [4.441, 9.63, -15.491], [7.159, 5.624, -15.52], [3.06, 5.71, -15.493], [5.156, 6.117, -14.768], [2.438, 10.121, -14.679], [7.794, 2.101, -14.625], [5.489, 11.587, -14.686], [2.805, 3.588, -14.701], [8.177, 7.598, -14.668], [5.189, 3.068, -13.748], [8.333, 4.624, -13.698], [2.482, 7.171, -13.659], [2.806, 0.546, -13.648], [5.586, 8.602, -13.661], [7.854, 11.14, -13.64], [6.288, 5.091, -12.983], [3.552, 9.096, -12.907], [4.96, 0.952, -12.915], [0.808, 1.062, -12.714], [2.294, 5.03, -12.622], [4.472, 6.69, -12.71], [7.675, 9.004, -12.715], [0.481, 6.707, -12.604], [1.764, 10.695, -12.579], [3.083, 2.646, -12.668], [7.171, 2.828, -12.527], [5.823, 10.672, -12.605], [4.309, 4.487, -12.03], [3.856, 11.296, -11.885], [6.492, 7.222, -11.847], [6.84, 0.569, -11.741], [1.697, 8.608, -11.698], [1.197, 3.234, -11.677], [6.078, 4.033, -10.87], [1.846, 6.139, -10.252], [6.159, 9.98, -10.142], [1.925, 1.419, -9.894], [2.008, 10.532, -9.764], [6.032, 1.804, -9.584], [6.038, 6.178, -9.473], [4.123, 10.024, -8.412], [7.981, 10.052, -8.313], [3.79, 6.079, -8.392], [0.07, 2.0, -8.177], [3.898, 1.959, -8.297], [0.168, 6.076, -8.243], [3.966, 4.04, -7.067], [0.016, 4.039, -6.972], [3.979, 8.062, -7.046], [4.022, 11.982, -7.009], [7.999, -0.013, -6.942], [0.031, 8.074, -6.971], [5.996, -0.001, -5.669], [5.986, 4.028, -5.734], [6.002, 8.021, -5.722], [2.014, -0.023, -5.691], [2.016, 4.016, -5.683], [2.022, 8.048, -5.677], [6.018, 10.03, -4.14], [6.018, 2.006, -4.14], [6.018, 6.018, -4.14], [2.006, 10.03, -4.14], [2.006, 2.006, -4.14], [2.006, 6.018, -4.14], [0.0, 10.03, -2.588], [0.0, 2.006, -2.588], [0.0, 6.018, -2.588], [4.012, 10.03, -2.588], [4.012, 2.006, -2.588], [4.012, 6.018, -2.588], [0.0, 0.0, -1.294], [0.0, 4.012, -1.294], [0.0, 8.024, -1.294], [4.012, 12.035, -1.294], [4.012, 4.012, -1.294], [4.012, 8.024, -1.294], [6.018, 0.0, 0.0], [6.018, 4.012, 0.0], [6.018, 8.024, 0.0], [2.006, 0.0, 0.0], [2.006, 4.012, 0.0], [2.006, 8.024, 0.0], [6.018, 10.03, 1.552], [6.018, 2.006, 1.552], [6.018, 6.018, 1.552], [2.006, 10.03, 1.552], [2.006, 2.006, 1.552], [2.006, 6.018, 1.552], [0.0, 10.03, 3.104], [0.0, 2.006, 3.104], [0.0, 6.018, 3.104], [4.012, 10.03, 3.104], [4.012, 2.006, 3.104], [4.012, 6.018, 3.104], [0.0, 0.0, 4.398], [0.0, 4.012, 4.398], [0.0, 8.024, 4.398], [4.012, 12.035, 4.398], [4.012, 4.012, 4.398], [4.012, 8.024, 4.398], [6.01, -0.011, 5.693], [6.016, 4.042, 5.67], [6.015, 7.997, 5.701], [2.009, -0.034, 5.706], [2.007, 4.036, 5.705], [2.01, 8.013, 5.71], [5.943, 2.038, 7.177], [1.96, 2.0, 7.204], [6.035, 10.005, 7.231], [6.02, 5.998, 7.274], [2.026, 6.029, 7.294], [2.059, 9.998, 7.284], [7.938, 2.009, 8.705], [0.015, 9.996, 8.788], [3.962, 2.029, 8.748], [-0.0, 5.995, 8.849], [4.078, 9.973, 8.859], [4.04, 6.012, 8.874], [7.935, 0.018, 10.006], [7.918, 3.945, 10.067], [4.108, 0.016, 10.033], [0.121, 8.01, 10.133], [3.804, 3.976, 10.11], [4.31, 7.989, 10.227], [2.007, 0.381, 11.118], [5.83, 3.925, 11.412], [2.213, 7.706, 11.357], [6.043, 0.155, 11.398], [1.735, 3.924, 11.594], [6.292, 7.961, 11.692], [1.284, 10.412, 11.884], [3.088, 9.44, 12.601], [2.371, 5.867, 12.592], [7.184, 10.219, 12.592], [6.43, 5.849, 12.609], [1.444, 1.914, 12.62], [5.574, 2.011, 12.661], [7.687, 3.638, 12.688], [3.694, 3.708, 12.644], [0.426, 7.649, 12.86], [4.532, 7.473, 13.044], [5.002, 11.592, 13.205], [2.371, 11.769, 13.269], [3.506, 1.655, 13.582], [5.369, 9.428, 13.7], [0.413, 5.508, 13.688], [0.17, 11.924, 13.808], [5.617, 4.067, 13.825], [2.433, 7.743, 13.941], [8.006, 9.194, 14.609], [2.909, 4.972, 14.6], [0.509, 2.478, 14.598], [5.846, 6.476, 14.699], [3.191, 10.347, 14.749], [5.652, 1.026, 14.789], [7.956, 6.973, 15.457], [2.614, 2.865, 15.488], [6.604, 2.969, 15.6], [3.858, 6.965, 15.583], [1.222, 11.006, 15.636], [5.233, 10.878, 15.639], [3.526, 0.558, 15.645], [6.116, 8.574, 15.815], [0.854, 4.582, 15.791], [7.512, 0.641, 15.915], [2.022, 8.653, 15.943], [4.804, 4.637, 15.908], [4.138, 9.089, 16.748], [6.898, 5.103, 16.684], [1.581, 1.084, 16.682], [7.228, 10.511, 16.709], [1.867, 6.479, 16.684], [4.546, 2.472, 16.666], [4.26, 6.093, 17.663], [6.933, 2.086, 17.683], [1.562, 10.128, 17.726], [7.302, 7.584, 17.604], [1.966, 3.531, 17.608], [4.585, 11.611, 17.654], [5.305, 8.048, 18.468], [7.998, 4.035, 18.462], [2.61, 0.017, 18.534], [6.701, 11.986, 18.476], [1.349, 7.969, 18.458], [4.036, 3.952, 18.447], [6.237, 5.731, 18.812], [0.871, 1.702, 18.814], [3.527, 9.727, 18.866], [7.6, 9.655, 18.828], [2.276, 5.645, 18.804], [4.936, 1.637, 18.803], [5.611, 10.167, 19.647], [0.279, 6.156, 19.631], [2.948, 2.138, 19.633], [0.617, 11.611, 19.67], [3.32, 7.589, 19.642], [5.996, 3.592, 19.633], [5.737, 7.214, 20.588], [0.365, 3.172, 20.577], [3.029, 11.222, 20.631], [0.757, 8.664, 20.579], [3.434, 4.616, 20.577], [6.076, 0.632, 20.594]]}}], "notes_on_the_results": {"notes": ["in cells 1, 2, 3 and 4 the two interfaces together are rich in the semiconductor's anions, as the search could choose among a face's endings and add atoms; a real contact with fewer to draw on could have another barrier", "the search could add or remove atoms at the chemical potentials given, as if from a reservoir, and the interface energy includes what that gained; had the two crystals been their only source, with pure elements left over or the alloy's proportions shifted, the same cells would give 1.76 J/m², or less if those elements reacted in turn", "along (001) this ordered alloy is a stack of pure planes, and the search tried only three of each face's four endings, so which parent compound's layer meets the contact, and a surplus of up to a plane, may come from that limit or from only a slight preference"]}, "run_times": ["structure search with the learned potential PET-MAD, 5 runs (211 to 277 atoms): 876 to 1,697 s each on 16 vCPUs (AMD EPYC).", "r²SCAN relaxation in our DFT code, 3 runs (212 to 213 atoms): 193 to 617 s each on 16 vCPUs (AMD EPYC, Intel Xeon).", "r²SCAN single point in our DFT code (213 atoms): 1,264 s on 60 vCPUs (AMD EPYC).", "r²SCAN single point in our DFT code, 2 runs (213 to 277 atoms): 208 to 257 s each on 60 vCPUs (AMD EPYC).", "r²SCAN relaxation in our DFT code (277 atoms): 453 s on 60 vCPUs (AMD EPYC).", "r²SCAN single point in our DFT code (212 atoms): 316 s on 16 vCPUs (Intel Xeon)."]}